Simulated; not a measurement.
{"formula": "MgTi3V5O16", "space_group": "P1", "property": "relaxed structure and formation energy", "method": {"name": "r²SCAN+U (U = 1.4 eV on Ti and 1 eV on V)", "program": "dft", "known_error": "On oxides and halides with a U in our tests, it missed measured formation enthalpies by 0.03 eV per atom and volumes by 1% on average. Its competing phases and elements may have used any of our builds. Put on one zero, their energies agreed within 0.13 meV per atom in nine of ten, but about one magnetic run in fifty ended in another state."}, "notes": ["A learned potential took the relaxation's first steps, and DFT finished it. No distortion of lower symmetry was looked for, except any that an order of spins or orbitals brings, so the crystal may be unstable against one.", "The hull is built from a list of measured and predicted phases of these elements, in the same method. Most of those were relaxed by a learned potential and then loosely by DFT, which in a few left the potential's cell as it was.", "The energies of the metals with a U, and of O₂, F₂ and Cl₂, each have a shift that is fitted to measured formation enthalpies.", "A label such as Ti1 counts that element's sites, in the structure's order.", "The formation energy is relative to hcp Mg, Ti's fitted energy, V's fitted energy and O₂'s fitted energy.", "In our tests on oxides, the gap in r²SCAN with a U missed measured ones by 0.5 eV on average, and was about as often too wide as too narrow.", "r²SCAN+U can choose the wrong magnetic order, or give one to a crystal that really has none."], "caution": "Some of these results are doubtful; see the notes after them.", "values": {"formation_energy_eV_per_atom": -2.769, "energy_above_hull_meV_per_atom": 73, "band_gap_eV": 0.44, "gap_is_direct": false, "least_direct_gap_eV": 0.51, "density_g_per_cm3": 4.11, "volume_Å3_per_atom": 10.98, "magnetic_order": "ferromagnetic", "kind_of_order_is_decided_in_this_method": true, "net_moment_μB_per_formula_unit": 7.0, "dimensions_of_bonding": 3, "is_polar": true, "nearest_neighbours_Å": {"V–O": 1.75, "Ti–O": 1.82, "Mg–O": 1.94}, "neighbours": {"Mg": "4 O at 1.94 to 1.97 Å [MgO₄ tetrahedron, angles 101 to 115°]", "Ti1, Ti2 and Ti3": "6 O at 1.82 to 2.20 Å [TiO₆ octahedron, uneven bonds, angles 78 to 108°]", "V1": "6 O at 1.86 to 2.06 Å [VO₆ octahedron, uneven bonds, angles 79 to 99°]", "V2": "6 O at 1.93 to 2.12 Å [VO₆ octahedron, angles 77 to 97°]", "V3, V4 and V5": "6 O at 1.75 to 2.09 Å [VO₆ octahedron, uneven bonds, angles 77 to 105°]", "O1, O6 and O11": "1 Mg at 1.94 to 1.97 Å, 2 V at 2.02 to 2.12 Å and 1 Ti at 1.92 to 2.04 Å", "O2, O4, O7 and O12": "1 Ti at 1.82 to 1.91 Å and 2 V at 1.92 to 2.09 Å", "O3 and O9": "3 V at 1.86 to 2.00 Å", "O5": "1 Mg at 1.95 Å, 2 Ti at 2.03 Å and 1 V at 2.09 Å", "O8, O13 and O16": "2 Ti at 1.92 to 1.98 Å and 1 V at 1.95 to 2.05 Å", "O10 and O15": "2 V (1 at 1.75 to 1.77 and 1 at 2.03 to 2.06 Å) and 1 Ti at 2.09 to 2.20 Å", "O14": "2 V at 1.76 and 2.02 Å and 1 Ti at 2.12 Å"}, "shortest_distances_of_other_pairs_Å": {"V–V": 2.87, "Ti–V": 2.9, "Ti–Ti": 2.93, "Mg–Ti": 3.29, "Mg–V": 3.37}, "lowest_mixture_of_other_formulas": [{"formula": "V3O5", "space_group": "P-1", "share_of_atoms": 0.373, "formation_energy_eV_per_atom": -2.519, "structure_is_from": "the Materials Project"}, {"formula": "TiO2", "space_group": "I4_1/amd", "share_of_atoms": 0.36, "formation_energy_eV_per_atom": -3.301, "structure_is_from": "the Materials Project"}, {"formula": "Mg3V2O8", "space_group": "Cmce", "share_of_atoms": 0.173, "formation_energy_eV_per_atom": -2.774, "structure_is_from": "the Materials Project"}, {"formula": "V5O9", "space_group": "P-1", "share_of_atoms": 0.093, "formation_energy_eV_per_atom": -2.498}], "energy_above_that_mixture_meV_per_atom": 73}, "structure": {"cell": {"a": 5.85, "b": 5.882, "c": 9.174, "alpha": 89.85, "beta": 89.1, "gamma": 60.39}, "sites": [["Mg", "1a", -0.0027, 0.0032, -0.0005], ["Ti", "1a", 0.4995, 0.0009, 0.8099], ["Ti", "1a", 0.8734, 0.777, 0.3301], ["Ti", "1a", 1.0043, 0.5145, 0.822], ["V", "1a", 0.0183, 0.9961, 0.5898], ["V", "1a", 0.3388, 0.3288, 0.1046], ["V", "1a", 0.3489, 0.8341, 0.3129], ["V", "1a", 0.5198, 0.4937, 0.8095], ["V", "1a", 0.8123, 0.3128, 0.3348], ["O", "1a", 0.0004, 0.9849, 0.2106], ["O", "1a", 0.0084, 0.4711, 0.217], ["O", "1a", 0.1478, 0.1285, 0.4458], ["O", "1a", 0.1541, 0.6994, 0.4437], ["O", "1a", 0.1851, 0.1885, 0.9472], ["O", "1a", 0.1898, 0.629, 0.9464], ["O", "1a", 0.3302, 0.8355, 0.717], ["O", "1a", 0.3328, 0.3343, 0.7129], ["O", "1a", 0.5004, 0.4846, 0.2186], ["O", "1a", 0.497, 0.9854, 0.2152], ["O", "1a", 0.6256, 0.1868, 0.9471], ["O", "1a", 0.6674, 0.6519, 0.4254], ["O", "1a", 0.667, 0.67, 0.9213], ["O", "1a", 0.7165, 0.133, 0.4494], ["O", "1a", 0.8275, 0.329, 0.7163], ["O", "1a", 0.8417, 0.8357, 0.7156]], "relaxed_in": "r²SCAN+U (U = 1.4 eV on Ti and 1 eV on V)", "before_relaxation": {"source": "a calculated one from the Alexandria database", "space_group": "P1", "cell": {"a": 5.912, "b": 5.948, "c": 9.375, "alpha": 89.69, "beta": 89.23, "gamma": 60.39}, "sites": [["Mg", "1a", 0, 0, 0], ["Ti", "1a", 0.4952, 0.003, 0.8104], ["Ti", "1a", 0.8655, 0.7809, 0.3281], ["Ti", "1a", 0.9991, 0.5162, 0.8213], ["V", "1a", 0.0135, 0.9958, 0.5889], ["V", "1a", 0.3402, 0.3251, 0.1043], ["V", "1a", 0.3452, 0.8309, 0.3154], ["V", "1a", 0.5182, 0.493, 0.8136], ["V", "1a", 0.8174, 0.3124, 0.3321], ["O", "1a", 0.0006, 0.9867, 0.2092], ["O", "1a", 0.0048, 0.4763, 0.2177], ["O", "1a", 0.1476, 0.1306, 0.4443], ["O", "1a", 0.1517, 0.7007, 0.4403], ["O", "1a", 0.188, 0.1856, 0.9474], ["O", "1a", 0.193, 0.6264, 0.9457], ["O", "1a", 0.3323, 0.8358, 0.7195], ["O", "1a", 0.3339, 0.3329, 0.7152], ["O", "1a", 0.5, 0.4867, 0.2183], ["O", "1a", 0.5013, 0.9836, 0.217], ["O", "1a", 0.6291, 0.1841, 0.9465], ["O", "1a", 0.6691, 0.6527, 0.4256], ["O", "1a", 0.6703, 0.6682, 0.9221], ["O", "1a", 0.715, 0.1337, 0.4474], ["O", "1a", 0.8305, 0.3339, 0.7192], ["O", "1a", 0.8413, 0.8353, 0.7183]]}}, "notes_on_the_results": {"notes": ["Through its 4 O, Mg shares corners with 5 Ti and 7 V. Through their 6 O, Ti1 and Ti3 each share edges with 2 Ti and 3 V, and corners with 2 Mg and 2 V. Through its 6 O, Ti2 shares edges with 5 V, and corners with 1 Mg and 2 V. Through its 6 O, each V shares edges with 1 to 4 Ti and 1 to 3 V, and corners with 0 to 3 Mg, 0 to 4 Ti and 2 to 4 V (V–O–V 128 to 135°).", "The TiO₂ in the mixture lies 8 meV per atom below its usual form, which is in space group P4_2/mnm (COD 9001681).", "No other structure of this formula was found to lie lower.", "Occupations of the d shells' natural orbitals, out of 1 for each spin, with U = 1.4 eV on Ti and 1 eV on V: Ti1, majority 0.31, 0.30, 0.19, 0.16, 0.15 and minority 0.30, 0.29, 0.17, 0.15 × 2; Ti2, majority 0.30, 0.29, 0.21, 0.19, 0.16 and minority 0.29 × 2, 0.19, 0.16, 0.14; Ti3, majority 0.31, 0.29, 0.18, 0.17, 0.16 and minority 0.31, 0.29, 0.17, 0.16, 0.15; V1, majority 0.93, 0.89, 0.30, 0.23, 0.18 and minority 0.25, 0.21, 0.11, 0.08, 0.07. Other sites are left out.", "The electrons with a U may settle in several states, and this is the lowest that a search found in this cell.", "The band gap is indirect, from the zone-boundary point k = (0.5, 0.5, 0) to Γ. Both edges of the gap belong to the majority spin. The least direct gap within one spin lies at a point near k = (0.01, 0.13, −0.03). Here k is in the reciprocal axes of the conventional cell."]}, "run_times": {"relaxation_and_ground_state": ["The learned potential PET-OMat, first guess at the structure, which DFT may not use (25 atoms): 32 s on 4 vCPUs (AMD EPYC).", "r²SCAN+U single point, 58 runs: from 13 s (25 atoms, 24 k-points, spin-polarised, light settings) to 2.4 min (50 atoms, 84 k-points, spin-polarised) on 16 vCPUs, summing to 55 min.", "r²SCAN+U search for the lowest filling of the orbitals, 2 runs (25 atoms, 12 k-points, spin-polarised, light settings): 43 s to 2.2 min each on 4 vCPUs (AMD EPYC).", "r²SCAN+U relaxation, 4 runs (spin-polarised): from 89 s (25 atoms, 75 k-points, 9 steps) to 2.7 min (50 atoms, 45 k-points, 8 steps) on 16 vCPUs (AMD EPYC), summing to 7.9 min.", "r²SCAN+U single point with band energies, 2 runs (25 atoms, 168 k-points, spin-polarised): 78 s (bands at 82 k-points) and 2.6 min (bands at 266 k-points) on 16 vCPUs (AMD EPYC).", "Together these used 18 vCPU-hours."]}}